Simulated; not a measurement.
{"fragment": "cyclo[CCHCHCHCH]", "formula": "C5H4", "face": "Rh(211)", "about": "Part of a network of reactions for the thermal atomic layer deposition of Rh on itself. The slab was cut from the crystal at rev-vdW-DF2's lattice (a = 3.811 Å), and is 8.4 Å thick, with its lowest 50% of atoms held. It has (111) terraces three atoms wide, between (100) steps. In rev-vdW-DF2's tests of this slab with Cl, CO and an adatom, a finer k-mesh than the energies' moved an energy of adsorption by up to 0.02 eV (1.3%), a wider cell (where the site was the same) by 0.006 eV (0.4%), and more held layers by 0.03 eV (1.7%), where the percentages are of those energies' mean size. The clean slab has no moment in rev-vdW-DF2, but r²SCAN+rVV10 has a magnetic state that is 2 meV an atom lower, which isn't used.", "method": "Plane-wave PAW DFT. rev-vdW-DF2 made the structures and vibrations, from starts that learned potentials proposed, and r²SCAN+rVV10, optB88-vdW and RPBE are single points on those structures. optB88-vdW is close kin to rev-vdW-DF2, so their agreement shows little, and RPBE has no dispersion, so it binds large fragments too weakly. A star marks what is adsorbed. Each fragment is alone in its cell on a clean face, where a film that grows is crowded and rough. Energies are electronic, with no zero-point energy unless they say so. The slab is Rh72, with its lowest 36 atoms held, in a cell of 1.07 nm² by 25 Å, with a dipole correction. Its k-mesh is 2×2 shifted for structures and 3×3 for energies, which are extrapolated from a Gaussian smearing of 0.2 eV. Each energy had a search for lower electronic states. rev-vdW-DF2's also tested for a magnet, and the other methods have spin only where it found one. Free molecules and solids were relaxed in rev-vdW-DF2 too, in cells and meshes of their own, and each method has one cutoff for them and the slab. Atoms count as bonded within 1.22 times the sum of their covalent radii plus 0.1 Å, and hollows of different stacking aren't told apart. Wavenumbers are with the slab held still, so by the reduced mass the stretch of a bond to one of its atoms is too low, by up to about half where that atom is much the lighter.", "search": "The learned potential PET-MAD relaxed 112 starts, which were made by docking it at random sites. It then tried 96 changes to the lowest. Another learned potential relaxed 144 more starts. DFT relaxed 3 of the proposed structures.", "known_errors": ["Against 9 binding energies of H, O and small molecules on Ru, Rh and Ir, derived from measurements, the mean absolute error was 0.33 eV (29% of the mean size) in rev-vdW-DF2, 0.49 (43%) in r²SCAN+rVV10, 0.33 (29%) in optB88-vdW and 0.29 (25%) in RPBE. In rev-vdW-DF2, all of them were too strong. RPBE's error is mostly that of NH₃ and two alkanes, which it binds too weakly or not at all. In rev-vdW-DF2, 7 differences between them of over 0.2 eV (0.61 on average) were 25% off, and 100% had the right sign. So rev-vdW-DF2 missed our pass mark (0.2 eV and 25%, with differences under 50% off and 85% right in sign). Trends between faces are barely tested. No measured case had a halogen, a precursor or a large ligand, or was on Mo or a compound.", "A random 75 early fragments were searched again, about three times as hard and from another seed. In rev-vdW-DF2 that found a state over 0.1 eV lower (3% of a mean formation energy) in 6 of them, by at most 0.8 eV. The larger ones among them had had about 50 to 65 starts on PET-MAD, where later ones have 112."], "first_starts_that_became_something_else_on_PET-MAD": {"cyclo[CCHCCHCH]* + H*": 1, "cyclo[CCCHCHCH]* + H*": 1}, "formation_energy_eV": {"reaction": "5 CH4(g) → cyclo[CCHCHCHCH]* + 8 H2(g)", "rev-vdW-DF2": 4.16, "r²SCAN+rVV10": 4.54, "optB88-vdW": 4.32, "RPBE": 6.22, "range": "2.06 eV, 43% of their mean size (0.38 eV without RPBE)", "signs": "agree"}, "in_rev-vdW-DF2": {"bonded": "C to 3 Rh; C to 1 Rh (×4)", "bonds_to_the_slab_Å": {"C1–Rh(s)": [1.97, 2.44, 2.44], "C2–Rh(s)": [2.31], "C4–Rh(s)": [2.11], "C6–Rh(s)": [2.12], "C8–Rh(s)": [2.32]}, "own_bonds_Å": {"C1–C2": 1.46, "C2–H3": 1.09, "C2–C4": 1.46, "C4–H5": 1.1, "C4–C6": 1.47, "C6–H7": 1.1, "C1–C8": 1.46, "C6–C8": 1.46, "C8–H9": 1.09}, "bader_charge_e": -0.36, "bader_charges_e": {"C1": -0.17, "C2": -0.12, "H3": 0.07, "C4": -0.1, "H5": 0.06, "C6": -0.1, "H7": 0.06, "C8": -0.12, "H9": 0.07}, "work_function_eV": {"clean": 5.15, "with_it": 4.6}, "d_band_centre_of_the_bonded_atoms_when_clean_eV": -1.76, "largest_move_of_a_slab_atom_Å": 0.12, "wavenumbers_cm-1": "102 145 200 284 299 381 548 582 727 732 750 779 826 843 927 953 1009 1014 1111 1221 1232 1277 1302 3031 3042 3053 3061", "poses_and_their_eV_above_it_on_the_structures_mesh": [["C to 3 Rh; C to 1 Rh (×4)", 0.0], ["C to 2 Rh; C to 1 Rh (×4)", 0.22], ["C to 2 Rh; C to 1 Rh (×4)", 0.53]], "structure_Å": "C1 0.00 0.00 0.61; C2 -1.38 0.17 1.03; H3 -1.83 1.15 1.25; C4 -1.82 -1.04 1.72; H5 -2.54 -1.02 2.54; C6 -0.68 -1.98 1.72; H7 -0.52 -2.68 2.55; C8 0.43 -1.32 1.04; H9 1.47 -1.57 1.26; Rh(s) -1.54 0.29 -1.27; Rh(s) 0.59 -1.44 -1.27; Rh(s) 0.96 1.17 -0.65; Rh(s) -3.00 -1.55 0.05; Rh(s) -0.92 -3.25 0.05"}, "run_times": ["a search for a fragment's poses with the learned potential PET-MAD (81 atoms): 535 s on 16 vCPUs (Intel Xeon).", "relaxations with a learned potential, and not DFT (81 atoms): 17 s on one shared H100.", "rev-vdW-DF2 relaxation of a slab, 4 runs (72 to 81 atoms): 34 to 134 s each on 16 vCPUs (AMD EPYC).", "rev-vdW-DF2 single point on a slab, with a search for lower electronic states, 3 runs (72 to 81 atoms): 25 to 506 s each on 16 vCPUs (AMD EPYC, Intel Xeon).", "r²SCAN+rVV10 single point on a slab, with a search for lower electronic states, 2 runs (72 to 81 atoms): 122 to 577 s each on 16 vCPUs (AMD EPYC, Intel Xeon).", "optB88-vdW single point on a slab, with a search for lower electronic states, 2 runs (72 to 81 atoms): 38 to 92 s each on 16 vCPUs (AMD EPYC, Intel Xeon).", "RPBE single point on a slab, with a search for lower electronic states, 2 runs (72 to 81 atoms): 29 to 48 s each on 16 vCPUs (AMD EPYC).", "rev-vdW-DF2 force constants of an adsorbate by finite differences in the DFT code, 2 runs (81 atoms): 756 to 1,366 s each on 16 vCPUs (Intel Xeon)."]}